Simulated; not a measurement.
{"formula": "SrCu3Sb2", "space_group": "C2/m", "property": "orbital make-up of the electronic states", "method": {"name": "r²SCAN, with Löwdin's projections of the states", "program": "our DFT code", "known_error": "In our tests on 61 crystals, our DFT code and VASP agreed within 0.05 eV on a centre and 1 point on a share nine times in ten, but another choice of orbitals often changes a share by 10 to 60% of itself, and typically moves a centre by 0.1 eV, or by 0.3 for an early metal's d and 0.7 for a metal's p."}, "notes": ["Our DFT code projects the states on free atoms' orbitals, made orthogonal by Löwdin's method, and our own script averages over energy, so counts and shares are approximate.", "A shell's centre is the mean energy of the middle 80% of its filled states, over all its element's atoms, and its marks are the means around their 10% and 90% points. Its count includes its share of the bonds, so a formally empty shell has one too.", "Energies are from the Fermi level, and states are counted down to −12 eV, or −17 for Sb 5s and Sb 5p. A shell may have gaps between its marks, so its centre is a mean and needn't be a level. Weight in a distant band can pull a mark far out, and the centre too.", "Densities of states are of both spins, and are converged to about 5%, except beside narrow peaks and in dips. Those at the Fermi level are averaged over about 0.1 eV, so beside a steep edge they take in its tail.", "The rest of the states lies in shells that aren't named, such as most elements' outer s, or in no orbital, as between the atoms. Most metals' empty p shells aren't projected on, so their neighbours' counts and shares take in part of that weight.", "The empty d shell of Sr is projected on for the shares, and not for the counts.", "The d shell of Sr is wide enough to take in part of the neighbours' states, so its weight at the Fermi level can be too high.", "These states are calculated without spin–orbit coupling, which would split Sb 5p."], "values": {"filled_shells": {"Cu 3d": {"electrons_per_atom": 9.8, "centre_eV": -3.16, "lower_mark_eV": -4.3, "upper_mark_eV": -2.1}, "Sb 5s": {"electrons_per_atom": 1.7, "centre_eV": -9.81, "lower_mark_eV": -11.1, "upper_mark_eV": -4.3}, "Sb 5p": {"electrons_per_atom": 4.3, "centre_eV": -3.2, "lower_mark_eV": -5.7, "upper_mark_eV": -0.8}}, "states_at_the_fermi_level_per_eV_per_atom": 0.24, "mean_states_per_eV_per_atom_in_ranges_from_the_fermi_level": {"−1.5 to 0 eV": 0.44, "−0.3 to 0 eV": 0.24, "0 to 0.3 eV": 0.26, "0 to 1.5 eV": 0.21}, "shares_at_the_fermi_level_percent": {"Sb 5p": 53, "Cu 3d": 20, "Sr 4d": 12, "Sb 5s": 4, "the rest": 12}, "states_at_the_fermi_level_per_eV_per_atom_of_its_element": {"Sr 4d": 0.17, "Cu 3d": 0.096, "Sb 5s": 0.026, "Sb 5p": 0.39}}, "structure": {"cell": {"a": 16.313, "b": 4.291, "c": 7.954, "beta": 114.3}, "sites": [["Sr", "4i", 0.145, 0, 0.0708], ["Cu", "4i", 0.0363, 0, 0.3943], ["Cu", "4i", 0.3044, 0, 0.532], ["Cu", "4i", 0.4168, 0, 0.3895], ["Sb", "4i", 0.192, 0, 0.6864], ["Sb", "4i", 0.4777, 0, 0.79]], "relaxed_in": "r²SCAN", "starting_structure": "a calculated one from the Alexandria database"}, "ground_state": {"method": "r²SCAN", "program": "our DFT code", "energy_above_hull_meV_per_atom": 37, "magnetic_order": "none"}, "notes_on_the_results": {"notes": ["Within 1.5 eV of the Fermi level the density of states, per eV and atom and averaged over about 0.1 eV, is highest (0.65) at the lower end of that range. Within 1.5 eV of the Fermi level it is lowest (0.062) at +0.95 eV."]}, "run_times": {"this_property": ["Our DFT code, r²SCAN single point with density of states, 2 runs (12 atoms, 405 k-points, 2,304-point k-mesh for the density of states): 2.2 min each on 16 vCPUs (Intel Xeon).", "Of these, the runs added for the analysis of the shells (methods run: r²SCAN) used 35 vCPU-minutes.", "Of these, the runs added for the analysis of the Fermi level (methods run: r²SCAN) used 35 vCPU-minutes.", "A calculation may also rest on runs that weren't added for it."]}}